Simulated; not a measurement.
{"formula": "La2Sn2O7", "space_group": "Fd-3m", "property": "Mössbauer parameters", "of": {"nucleus": "119Sn"}, "method": {"name": "r²SCAN", "program": "dft", "known_error": "In our tests its isomer shifts missed 27 measured ones by 0.12 mm/s on average, and its splittings were typically a quarter off, and too large for tin(II)."}, "notes": ["The parameters are for atoms at rest. The splitting has the sign of eQVzz, for the excited nucleus's tabulated quadrupole moment Q of −132 mb (Stone, IAEA, INDC(NDS)-0833, 2021).", "The isomer shift is against CaSnO₃ or SnO₂, from the density at the nucleus by a straight line that is fitted to measured shifts. How well it ranks similar crystals hasn't been tested.", "Spin–orbit coupling is left out, which can move the gradients at and beside Sn. In our tests it moved some heavy elements' by next to nothing, and Bi's in Bi₂Se₃ by over half.", "The remaining notes are on the crystal's structure and ground state.", "The gap in r²SCAN is typically 20 to 30% too narrow, by our tests."], "structure": {"origin_choice": 2, "cell": {"a": 10.728}, "sites": [["La", "16c", 0, 0, 0], ["Sn", "16d", 0.5, 0.5, 0.5], ["O", "8a", 0.125, 0.125, 0.125], ["O", "48f", 0.4201, 0.125, 0.125]], "relaxed_in": "r²SCAN", "starting_structure": "a calculated one from the Materials Project"}, "values": {"sites": {"Sn": {"isomer_shift_mm_per_s": 0.13, "quadrupole_splitting_mm_per_s": -0.45, "Vzz_1e21_V_per_m2": 5.39, "asymmetry": 0, "Vzz_axis": "along ⟨111⟩"}}}, "ground_state": {"method": "r²SCAN", "program": "dft", "energy_above_hull_meV_per_atom": 0, "magnetic_order": "none"}, "notes_on_the_results": {"notes": ["By Löwdin's projections, Sn's valence shell holds 0.83 s and 1.47 p electrons, of which the p orbital along the axis of Vzz holds 0.48 electrons, and the two across it 0.50 each on average. These counts move charge from anions to cations, so they compare only between sites with like neighbours, and to about 0.03 electron. So small an imbalance says little about the gradient. In a few test crystals an s electron was worth about +3.6 mm/s of shift, and a p electron −0.4."]}, "run_times": {"this_property": ["r²SCAN single point with electric field gradients (22 atoms, 5×5×5 k-mesh): 6 s on 4 vCPUs (AMD EPYC).", "r²SCAN single point (22 atoms, 5×5×5 k-mesh): 9 s on 4 vCPUs (AMD EPYC).", "Together these used 60 vCPU-seconds."]}}